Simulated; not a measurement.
{"formula": "GeO2", "space_group": "P4_2/mnm", "property": "core-level binding energy in X-ray photoemission", "of": {"line": "Ge 3d5/2"}, "method": {"name": "HSE06 without the valence electrons' spin–orbit coupling, with a core electron taken out of one atom in a supercell of 48 atoms, and the valence electrons relaxed (ΔSCF)", "program": "dft", "known_error": "In our tests without moments, this calculation in HSE06 put 15 measured lines of elements past Ti too low by 0.4 to 2.8 eV, so only differences between one element's crystals should be set against measurements."}, "notes": ["The hole leaves the supercell charged. The DFT code adds 0.68 eV for its periodic images, with the electrons' permittivity of 3.9 to 4.2 that it gives in r²SCAN.", "Counted from the valence band's top, an energy tells as much of that top as of the atom's charge, and a spectrum that is counted from the Fermi level would lie higher.", "The energies are the calculation's own, with no measured line to set their scale. In the supercell, the DFT code's search for a lower state of the electrons was off. Satellites, vibrations and surfaces are left out.", "The remaining notes are on the crystal's structure and ground state.", "The gap in r²SCAN is typically 20 to 30% too narrow, by our tests."], "structure": {"cell": {"a": 4.411, "c": 2.87}, "sites": [["Ge", "2a", 0, 0, 0], ["O", "4f", 0.306, 0.306, 0]], "relaxed_in": "r²SCAN", "starting_structure": "a measured one from the Crystallography Open Database"}, "values": {"binding_energy_from_the_valence_band_top_eV": 28.89, "counted_from": "the valence band's top"}, "ground_state": {"method": "r²SCAN", "program": "dft", "energy_above_hull_meV_per_atom": 0, "magnetic_order": "none"}, "notes_on_the_results": {"notes": ["The same calculation in plain r²SCAN gives 30.61 eV. Part of that difference is the core's own, and alike in all of the element's crystals."]}, "run_times": {"this_property": ["HSE06 single point (6 atoms, 64 k-points): 5 s on 16 vCPUs (AMD EPYC).", "r²SCAN DFPT permittivity and Born charges with their ground state (6 atoms, 320 k-points, further k-points of its own for the field's response): 11 s on 4 vCPUs (AMD EPYC).", "pydefect, image-charge correction: 2 s on 4 vCPUs (Intel Xeon).", "HSE06 ΔSCF core-level binding energy from a ground state and a spin-polarised core-hole run (48 atoms, 2×2×2 k-mesh): 4.1 min on 16 vCPUs (AMD EPYC).", "r²SCAN single point (6 atoms, 64 k-points): 4 s on 4 vCPUs (AMD EPYC).", "r²SCAN ΔSCF core-level binding energy from a ground state and a spin-polarised core-hole run (48 atoms, 2×2×2 k-mesh): 19 s on 16 vCPUs (AMD EPYC).", "Together these used 73 vCPU-minutes."]}}